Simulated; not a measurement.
{"formula": "Bi2Si3O9", "space_group": "P6_3/m", "property": "point defect", "of": {"defect": "Ni on Bi's site"}, "method": {"name": "r²SCAN supercell at one k-point, searched from several starting structures in PBEsol, corrected for its size, and set against HSE06's band edges", "program": "VASP 6.6.1, with our DFT code for the band edges and the permittivity, and pydefect 0.10.1 for the correction", "known_error": "Twenty-nine levels of Ti to Cu, nearly all in tetrahedral semiconductors, were 0.2 eV from measured ones on average, but both in gaps of over 3.5 eV were 0.8 too high; formation energies were 0.5 eV off for Schottky and Frenkel pairs, nearly all in halides, and a like calculation of neutral oxygen vacancies was 0.8 eV off."}, "notes": ["Charges from +1 to −3 were calculated, in a supercell of 84 atoms whose images lie 9.5 Å apart. There, at one mean-value k-point, away from Γ, VASP relaxed 27 defect structures with PBEsol, and then, with r²SCAN, the best at each charge that the defect held. A relaxation stops, often at its first step in the second functional, once it is predicted to gain under 4 meV more in the first or 8 meV in the second, and that gain is counted. One that runs out of steps may have up to 50 meV left. The size correction (after Kumagai and Oba) uses a static permittivity of 7.3 to 11.1 by axis.", "The band edges are HSE06's, by our DFT code, 5.1 eV apart. Aligned by the mean electrostatic potential, HSE06's valence-band top lies 0.60 eV below r²SCAN's, and its conduction-band bottom 0.23 eV above r²SCAN's, whose gap is 4.26 eV with the supercell's settings. These values leave out spin–orbit coupling, which narrows the ground state's gap by 0.31 eV. Unless it is said below, a deep level stays put while those edges move, so its depth changes by that edge's shift.", "Only the nearest neighbours are listed, so longer bonds may be left out.", "The remaining notes are on the crystal's structure and ground state.", "With spin–orbit coupling a gap in r²SCAN is usually too narrow, so it needn't be nearer the real one than the gap without."], "caution": "Some of these results are doubtful; see the notes after them.", "values": {"stable_charges": null, "transition_levels": null, "formation_energy_with_fermi_level_at_valence_band_top_eV": null, "formation_energy_with_fermi_level_in_mid_gap_eV": null}, "structure": {"cell": {"a": 6.844, "c": 9.51}, "sites": [["Bi", "4f", "1/3", "2/3", 0.0252], ["Si", "6h", 0.2793, 0.0653, 0.25], ["O", "6h", 0.0565, 0.8102, 0.25], ["O", "12i", 0.0787, 0.6632, 0.6086]], "relaxed_in": "r²SCAN", "starting_structure": "a calculated one from the Materials Project"}, "ground_state": {"method": "r²SCAN", "program": "our DFT code", "energy_above_hull_meV_per_atom": 3, "magnetic_order": "none"}, "notes_on_the_results": {"notes": ["The defect's levels aren't settled, since at a charge of −3 a run didn't finish or didn't settle.", "The study goes on without counting those runs of the defect, so none of the numbers below is settled. As the Fermi level rises through the gap, the defect's charge goes from +1 to 0, then −1, then −2. (+1/0) lies 0.01 eV above the valence-band top and 5.07 eV below the conduction-band bottom. (0/−1) lies 0.95 eV above the valence-band top and 4.14 eV below the conduction-band bottom. (−1/−2) lies 4.68 eV above the valence-band top and 0.41 eV below the conduction-band bottom.", "At a charge of −1, with two unpaired electrons and 88% of the atoms' spin on one Ni, it has 3 O at 1.90 Å, where Bi had 3 O at 2.15 Å, and lies 0.6 Å off the site. At a charge of −2, with one unpaired electron and 94% of the atoms' spin on one Ni, it has 3 O at 1.93 to 1.99 Å, where Bi had 3 O at 2.15 Å, and lies 1.1 Å off the site. At a charge of 0, with three unpaired electrons and 66% of the atoms' spin on one Ni, it has 3 O at 1.82 Å, where Bi had 3 O at 2.15 Å, and lies 0.7 Å off the site. At a charge of +1, it has 4 O at 1.77 to 2.02 Å, where Bi had 3 O at 2.15 Å, and lies 0.8 Å off the site.", "Formation energy, not settled: 1.30 eV with the Fermi level in mid-gap (2.89 eV at the valence-band top and −1.65 eV at the conduction-band bottom), under the conditions of growth that favour the defect most, with chemical potentials, counted from the elements at 0 K, of −1.23 eV for Ni and −1.90 eV for Bi, in equilibrium with O₂ gas at 1000 K and 1 bar, solid SiO₂ from the Materials Project, solid Bi₄Si₃O₁₂ from the Materials Project and solid NiO from the Materials Project. Where the energy is below zero, the defect would form until it had moved the Fermi level. These energies put the crystal 3 meV per atom above its competing phases of other formulas, which is within the functional's error, so it is taken as level with them, which narrows the chemical potentials' range or fixes them.", "At a charge of 0 the defect can capture an electron from the conduction-band bottom, which frees 4.14 eV. Its luminescence isn't settled, since its levels aren't, so these numbers are only for information. The atoms then move, by 2.4 amu^½ Å in mass-weighted distance, and give 0.82 eV to phonons, so the emission peaks at 3.32 eV. Of that relaxation, 0.35 eV is the correction for the cell's size, mostly for the ions' polarisation beyond it. The motion and its forces are only those within the cell. By the forces that set off that motion, the phonons' mean energy is 85 meV, and so the Huang–Rhys factor is 9.7. That makes the band 0.62 eV wide at half its height in the cold, and 0.65 eV at 300 K. The two states' parabolas cross 3.3 eV up, which is the classical barrier to capture without light. Any error in HSE06's gap passes into these energies.", "At a charge of −3 at least one starting structure didn't settle, or rearranged the whole cell, and is left out. Where Ni has a partly filled d or f shell, its levels are less sure, since r²SCAN misplaces such a shell. The spin isn't settled, since with one unpaired electron the charge of 0 lies only about 0.07 eV higher than with three. At a charge of +1 a state with two unpaired electrons lay lowest in PBEsol, but had some of its charge in a band. So the one that was kept, with no unpaired electrons, may be an excited state, and that charge more stable than it seems. (+1/0) lies inside r²SCAN's own valence band, and is in the gap only if it really stays put while that edge moves to HSE06's.", "The remaining notes are on the crystal's structure and ground state.", "Without spin–orbit coupling, a wide gap in r²SCAN of an oxide of Bi is typically within about 10% of the measured edge of absorption."]}, "run_times": {"this_property": ["Our DFT code, r²SCAN single point (28 atoms, 48 k-points): 11 s on 4 vCPUs (AMD EPYC).", "Our DFT code, r²SCAN single point (28 atoms, 144 k-points): 8 s on 16 vCPUs (AMD EPYC).", "Our DFT code, HSE06 single point (28 atoms, 18 k-points): 41 s on 16 vCPUs (AMD EPYC).", "Our DFT code, r²SCAN single point with band energies (28 atoms, 75 k-points, bands at 4 k-points): 20 s on 4 vCPUs (AMD EPYC).", "Our DFT code, r²SCAN DFPT Γ-point phonons, permittivity and Born charges with their ground state (28 atoms, 48 k-points, further k-points of its own for the field's response): 85 s on 16 vCPUs (Intel Xeon).", "pydefect, finite-size charge corrections, 28 runs: 2 to 3 s each on 4 vCPUs, summing to 63 s.", "Its runs, timed or not, include those on the perfect crystal, and any on an element, but not those behind its hull of competing phases."]}}